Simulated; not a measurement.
{"property": "binding energies and charge levels of a defect pair", "host": "crystalline InGaZnO₄, with Ga and Zn ordered in rows", "formula": "InGaZnO4", "space_group": "P2/m", "defect": "Sn on a site of In next to a vacancy of O", "symbol": "Sn_In–v_O", "method": "The defects' values and the gaps are calculated by DFT, and not measured. The main ones are the hybrid HSE06's, with PBE0's and r²SCAN's beside them where those were obtained. The program is the DFT code, a plane-wave PAW code, at 420 eV, with one mean-value k-point in each supercell. In every functional the cell is held at r²SCAN's lattice, and the host's sites and the distances between them are r²SCAN's. At each charge r²SCAN relaxed many starts in the small cell (sites, bonds made or broken, spins and random moves), and the best of those in the main cell. HSE06 then relaxed the best few at the charges that might be stable, with further starts where a carrier might settle on one atom. PBE0, whose gap is wider, relaxed HSE06's lowest states again. Charged cells have Kumagai and Oba's correction (Phys. Rev. B 89, 195205), by our own code, with the static permittivity. Band edges are the perfect crystal's in the same functional, a hybrid's from a coarse mesh plus r²SCAN's change to a fine one, and they aren't shifted to the measured gap. As a check of the size, r²SCAN's lowest structures were relaxed again in the large cell. There is no spin–orbit coupling, dispersion term or vibrational energy. Each run's spin is collinear and fixed. Open shells with no net spin were tried only on dangling bonds in a covalent crystal, or where some moments had turned over by themselves. Holes on separate anions were mostly tried only with parallel spins, so their net spin is undecided.", "known_error": "Against 60 measured levels of pairs, most of them in Si and none a deep one in an oxide, this method's HSE06 missed by 0.09 eV on average and by at most 0.42, so close levels or spins may be in the wrong order, and 14 of the 60 came out metastable or at or beyond a band's edge. Against 18 measured binding energies HSE06 missed by 0.21 eV on average and by at most 0.74, nearly always binding too strongly. Other functionals' values weren't checked against measurements. Levels in wide-gap oxides and nitrides are probably less sure, since they move with the share of exact exchange. The large cell moved about 95% of r²SCAN's levels and bindings by 0.09 eV or less, though it tends to move a layered host's further. Searching 61 defects again, with three times the random moves, found a lower state in HSE06 for 5 of them, by 0.2 to 0.5 eV, and at 7 of 183 stable charges.", "definitions": "The two parts are nearest neighbours of their kinds of site, and an interstitial lies beside its partner or on an atom beside it. A binding energy is the separate parts' energy less the pair's, so it's positive where they attract. At a fixed charge the parts share it in the cheapest way that their counted states allow, which may leave a hole (h⁺) or an electron (e⁻) to the crystal. At a given Fermi level each has its own stable charge, and electrons come and go at that level. A neutral defect is the lowest of its neutral state and its charged ones with their carriers given to the crystal, at the band's edge or self-trapped. Each charge has the lowest sites, shape and spin that were found for it, so a level may join states on unlike sites. Levels are thermodynamic. Stable charges, structures and unlabelled values are HSE06's. A level at or just beyond an edge is of a localised state, and may lie inside the real gap, above all where HSE06's is too narrow. Another functional's values are for the same charges, from its own valence band, and may lie outside its own gap. They're left out where no such state was obtained in it, or its lowest isn't counted. A state isn't counted if a carrier has over 30% of its weight spread on the far half of the atoms, so shallow, hydrogen-like levels are missing, and such a donor or acceptor shows as charged across the gap. Nor is one in which the host breaks down at an extreme charge, by joining its anions with more holes than the parts bring or by further atoms leaving their sites, though most that have a milder charge's shape do count, as do most pairs with v_O at +2. Such states weren't searched in full. A state's energy is its cell's less the perfect cell's, with its electrons exchanged at the valence band's top and no reservoir for its atoms. Its nearest atoms are in Å from its middle. An atom's moment is the spin in its share of the cell, which can be a neighbour's dangling bond's. A small v is a vacancy.", "notes_with_values_in_HSE06_unless_they_name_another_method": [], "band_gap_eV": {"HSE06": 2.98, "PBE0": 3.68, "r2SCAN": 1.78}, "binding_energies": {"at_fixed_charge": [{"reaction": "Sn_In(+1) + v_O(+2) → Sn_In–v_O(+3)", "binding_eV": {"HSE06": -0.83, "PBE0": -0.83, "r2SCAN": -0.81, "r2SCAN_in_the_large_cell": -0.83}}, {"reaction": "Sn_In(+1) + v_O(0) → Sn_In–v_O(+1)", "binding_eV": {"HSE06": -0.05, "PBE0": -0.05, "r2SCAN": -0.14, "r2SCAN_in_the_large_cell": -0.16}}], "by_fermi_level_in_HSE06": [{"fermi_level": "the valence band's top", "reaction": "Sn_In(+1) + v_O(+2) → Sn_In–v_O(+3)", "binding_eV": {"HSE06": -0.83}}, {"fermi_level": "mid-gap", "reaction": "Sn_In(+1) + v_O(+2) → Sn_In–v_O(+3)", "binding_eV": {"HSE06": -0.83}}, {"fermi_level": "the conduction band's bottom", "reaction": "Sn_In(+1) + v_O(0) → Sn_In–v_O(+1)", "binding_eV": {"HSE06": -0.05}}], "between_neutral_defects_in_HSE06": {"binding_eV": {"HSE06": -0.05}, "with_their_carriers_in_the_crystal": ["Sn_In–v_O(+1)", "Sn_In(+1)"]}}, "stable_charges_in_HSE06": [3, 1], "charge_transition_levels": [{"transition": "(+3/+1)", "above_valence_band_eV": {"HSE06": 2.14, "PBE0": 2.52, "r2SCAN": 1.16, "r2SCAN_in_the_large_cell": 1.12}, "below_conduction_band_in_HSE06_eV": 0.85}], "levels_of_metastable_charges_between": [{"transition": "(+3/+2)", "above_valence_band_eV": {"HSE06": 2.36, "r2SCAN": 1.33}, "below_conduction_band_in_HSE06_eV": 0.62}, {"transition": "(+2/+1)", "above_valence_band_eV": {"HSE06": 1.91, "r2SCAN": 0.98}, "below_conduction_band_in_HSE06_eV": 1.07}], "parts_alone": {"Sn_In": {"stable_charges_in_HSE06": [1], "charge_transition_levels": []}, "v_O": {"stable_charges_in_HSE06": [2, 0], "charge_transition_levels": [{"transition": "(+2/0)", "above_valence_band_eV": {"HSE06": 2.53, "PBE0": 2.91, "r2SCAN": 1.49, "r2SCAN_in_the_large_cell": 1.46}, "below_conduction_band_in_HSE06_eV": 0.46}], "levels_of_metastable_charges_between": [{"transition": "(+2/+1)", "above_valence_band_eV": {"HSE06": 2.71, "PBE0": 3.1, "r2SCAN": 1.68, "r2SCAN_in_the_large_cell": 1.62}, "below_conduction_band_in_HSE06_eV": 0.27}, {"transition": "(+1/0)", "above_valence_band_eV": {"HSE06": 2.34, "PBE0": 2.72, "r2SCAN": 1.31, "r2SCAN_in_the_large_cell": 1.3}, "below_conduction_band_in_HSE06_eV": 0.64}]}}, "states": [{"method": "HSE06", "charge": 3, "stable_for_fermi_levels_eV": [0.0, 2.14], "net_spin_μB": 0, "structure": "One Sn lies 0.52 Å from a 6-fold site of In, with 6 O at 2.03 to 2.30 Å. A 4-fold site of O is empty, 2.70 Å from the Sn.", "energy_eV": {"HSE06": 135.467}, "of_which_Kumagai_Oba_correction_eV": 0.99, "nearest_atoms": ["Sn -0.94 -0.54 -0.80", "O -2.59 -1.50 -1.49", "O 0.94 -1.21 -1.22", "O -0.58 1.42 -1.22", "O -2.30 0.40 0.49", "O -0.81 -2.20 0.50", "Ga 0.94 0.54 3.09", "O -0.86 -0.48 -3.10", "In 2.75 -0.46 -0.46", "In 0.98 2.64 -0.50", "O 0.92 2.34 2.73", "O 2.49 -0.39 2.74", "O -0.60 -0.35 2.80", "O 2.56 1.48 -1.38"], "next_state_found": {"method": "HSE06", "higher_by_eV": {"HSE06": 0.1}, "net_spin_μB": 0, "structure": "One Sn lies 0.30 Å from a 6-fold site of In, with 5 O at 2.00 to 2.09 Å. A 4-fold site of O is empty, 2.50 Å from the Sn. Of the host's other atoms, these have drawn together: O–In from 3.38 to 2.46 Å."}}, {"method": "HSE06", "charge": 2, "stable_for_fermi_levels_eV": null, "net_spin_μB": 1, "structure": "One Sn lies on a 6-fold site of In, with 5 O at 2.04 to 2.14 Å. A 4-fold site of O is empty, 2.16 Å from the Sn. Its largest moments, in μB, are 0.30 on Sn and 0.10 on O.", "energy_eV": {"HSE06": 137.828}, "of_which_Kumagai_Oba_correction_eV": 0.44}, {"method": "HSE06", "charge": 1, "stable_for_fermi_levels_eV": [2.14, 2.98], "net_spin_μB": 0, "structure": "One Sn lies on a 6-fold site of In, with 5 O at 2.13 to 2.26 Å. A 4-fold site of O is empty, 1.95 Å from the Sn.", "energy_eV": {"HSE06": 139.737}, "of_which_Kumagai_Oba_correction_eV": 0.103, "nearest_atoms": ["Sn -0.76 -0.44 -0.42", "Zn 0.75 0.44 2.54", "O -2.34 -1.36 -1.51", "O -2.52 0.46 0.53", "O -0.87 -2.41 0.54", "In 2.47 -0.56 -0.65", "In 0.75 2.43 -0.65", "O 0.76 -1.47 -1.73", "O -0.89 1.40 -1.72", "O 2.37 1.37 -1.52", "O 2.45 -0.45 2.65", "O -0.93 -0.54 2.63", "O 0.83 2.36 2.66"], "next_state_found": {"method": "HSE06", "higher_by_eV": {"HSE06": 0.23}, "net_spin_μB": 0, "structure": "One Sn lies on a 6-fold site of In, with 5 O at 2.16 to 2.28 Å. A 4-fold site of O is empty, 2.02 Å from the Sn."}}], "search": {"charges_tried": [-1, 0, 1, 2, 3], "r2SCAN_relaxations_in_the_small_cell": 240, "r2SCAN_relaxations_in_the_main_cell": 31, "HSE06_relaxations": 13}, "host_crystal": {"lattice": "relaxed in r²SCAN", "primitive_cell_Å": ["6.6339 0.0247 0.0277", "-1.6478 2.8541 0.0000", "1.6985 0.9806 8.6079"], "atoms_Å": ["Ga 1.6543 2.8578 0.0470", "In 1.6927 2.8800 5.5759", "Ga 0.0327 1.9216 2.4968", "O 1.6350 2.8467 2.2002", "O 0.0520 1.9327 0.3436", "O 6.6606 1.9428 4.4664", "O 5.0066 0.9878 6.7130", "Zn 1.6929 0.9774 8.5639", "In 5.0097 2.8923 5.5897", "Zn 3.3403 1.9285 2.5878", "O 5.0529 2.9173 2.3209", "O 3.2680 1.8868 0.2505", "O 3.3670 1.9440 4.5695", "O 1.6662 0.9620 6.5822"], "static_permittivity_in_r2SCAN_xx_yy_zz": [9.2, 9.1, 17.2], "supercells": {"small": {"atoms": 84, "nearest_image_Å": 9.9}, "main": {"atoms": 168, "nearest_image_Å": 13.2, "matrix": [[-2, -3, 1], [0, 3, -1], [-1, -3, -1]], "k_point": [0.147, 0.187, -0.292]}, "large": {"atoms": 336, "nearest_image_Å": 17.3}}}, "run_times": ["search of many r²SCAN relaxations, four at a time, in the small cell, 10 runs (83 to 84 atoms): 496 to 2,018 s each on 16 vCPUs (AMD EPYC).", "r²SCAN relaxation, in the main cell, 34 runs: 80 to 360 s each on 8 vCPUs (AMD EPYC, Intel Xeon).", "HSE06 band edges, in the primitive cell (14 atoms): 20 s on 32 vCPUs (AMD EPYC).", "r²SCAN band edges, in the primitive cell, 2 runs (14 atoms): 8 to 75 s each on 32 vCPUs (AMD EPYC).", "HSE06 relaxation, in the main cell, 14 runs: 7 to 17 s each on one H100.", "r²SCAN relaxation, in the large cell: 64 s on 32 vCPUs (AMD EPYC).", "r²SCAN relaxation, in the large cell, 2 runs: 7 s each on one H100.", "PBE0 relaxation, in the main cell, 3 runs: 7 s each on one H100.", "PBE0 band edges, in the primitive cell (14 atoms): 19 s on 32 vCPUs (AMD EPYC)."]}